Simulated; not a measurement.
{"material": "amorphous B₀.₅Ga₀.₅O₁.₀₉N₀.₂₇ on 4H-SiC", "family": "amorphous insulators on GaN and silicon carbide", "design": {"channel": "4H-SiC", "host": "Ga", "guest": "B", "share": 0.5, "nitrogen": 0.2}, "what": "one periodic stack of amorphous B₀.₅Ga₀.₅O₁.₀₉N₀.₂₇ and 4H-SiC(0001), with two interfaces", "formula": "Ga26B26C120H24N16O66Si120", "method": "Quenched from the melt with the learned potential PET-MAD, and partly relaxed in r²SCAN with the channel's inner planes held. The barriers use this stack's line-up, HSE06 edges for the channel, and dielectric-dependent PBE0 edges for the vibrating glass. The channel is two mirrored halves, whose backs are capped with hydrogen and face each other across a gap.", "check_against_measurements": {"summary": "Barriers for holes were compared with 18 photoemission values from three groups, mostly of simple oxides on GaN. A change of insulator within one group's values was 0.63 eV off, against 1.03 eV for predicting no change, but among the metal oxides alone it was hardly better than predicting no change. Barriers for electrons failed the same check (1.6 eV off, no better than no change), and oxynitrides, the interface's own dipole and the other properties are unchecked.", "properties": {"barrier for holes": {"bar": "missed, with an error in a change of 0.63 eV, where 0.5 was allowed and predicting no change gives 1.03", "least_change_taken_as_resolved": "0.65 eV"}}, "failed": {"barrier for electrons": "an error in a change of 1.63 eV, against a bar of 0.50 and 1.60 for predicting no change"}}, "known_limit": "Against 12 measured cases on GaN and SiC, ten of this method's conduction edges were within about 0.8 eV, as often high as low. MgO's was about 3 eV too low, and that of an oxide of Al and Ti 1.5 eV too high. So a change in the barrier for electrons between insulators was no better than predicting none.", "caveats": ["By our own rule, a cell is partly crystallised if its cations' strongest Bragg peak is over half a perfect crystal's. Glassy ones have 0.15 to 0.4 of it, and some lie between.", "The hybrid's gaps of these glasses can miss those of real films by about 2 eV either way. Silica's is 9.9 eV against a measured 8.9 (Afanas'ev and Stesmans, 2000), and MgO's barriers on GaN are 2.3 eV for holes and 0.1 for electrons, against a measured 1.2 and 2.8 (Supardan and colleagues, 2019)."], "quench_ps": 13.8, "partly_crystallised": false, "strongest_bragg_peak_of_the_cations": 0.137, "barriers_ev": {"electrons": 0.161, "holes": 2.293}, "r2scan_gap_at_one_k_point_ev": 1.934, "largest_force_left_ev_angstrom": 0.065, "structure_from_learned_potential": {"lattice_angstrom": [[9.228, 5.328, 0.0], [-9.228, 5.328, 0.0], [0.0, 0.0, 47.35]], "sites_fractional": [["Si", 0.9988, 0.5026, 0.5794], ["Si", 0.1663, 0.8353, 0.5778], ["Si", 0.9996, 0.0006, 0.5773], ["Si", 0.1727, 0.3376, 0.5784], ["Si", 0.3326, 0.6687, 0.5786], ["Si", 0.3289, 0.1627, 0.5771], ["Si", 0.5019, 0.5013, 0.5785], ["Si", 0.6625, 0.8329, 0.5792], ["Si", 0.5001, 0.0036, 0.5778], ["Si", 0.6694, 0.3375, 0.5797], ["Si", 0.8353, 0.6698, 0.578], ["Si", 0.8344, 0.1649, 0.5806], ["C", 0.1653, 0.6671, 0.5655], ["C", 0.3326, 0.9984, 0.5642], ["C", 0.1647, 0.1686, 0.5645], ["C", 0.3367, 0.5041, 0.5653], ["C", 0.4992, 0.8348, 0.5655], ["C", 0.4996, 0.3327, 0.566], ["C", 0.6676, 0.669, 0.5657], ["C", 0.8308, 0.9987, 0.5658], ["C", 0.6703, 0.1699, 0.5664], ["C", 0.8344, 0.5025, 0.5653], ["C", 0.0012, 0.8355, 0.5647], ["C", 0.0012, 0.3352, 0.5673], ["Si", 0.1662, 0.6665, 0.5256], ["Si", 0.3331, 0.9993, 0.525], ["Si", 0.1661, 0.1672, 0.5252], ["Si", 0.334, 0.5007, 0.5255], ["Si", 0.4999, 0.8335, 0.5256], ["Si", 0.5001, 0.3333, 0.5259], ["Si", 0.6668, 0.6673, 0.5257], ["Si", 0.8324, 0.9997, 0.5258], ["Si", 0.6677, 0.1675, 0.5261], ["Si", 0.8336, 0.5002, 0.5256], ["Si", 0.0003, 0.8336, 0.5251], ["Si", 0.9998, 0.3336, 0.5263], ["C", 0.1667, 0.5, 0.5124], ["C", 0.3333, 0.8333, 0.5124], ["C", 0.1667, 1.0, 0.5124], ["C", 0.3333, 0.3333, 0.5124], ["C", 0.5, 0.6667, 0.5124], ["C", 0.5, 0.1667, 0.5124], ["C", 0.6667, 0.5, 0.5124], ["C", 0.8333, 0.8333, 0.5124], ["C", 0.6667, 1.0, 0.5124], ["C", 0.8333, 0.3333, 0.5124], ["C", 0.0, 0.6667, 0.5124], ["C", 0.0, 0.1667, 0.5124], ["Si", 0.1667, 0.5, 0.4724], ["Si", 0.3333, 0.8333, 0.4724], ["Si", 0.1667, 1.0, 0.4724], ["Si", 0.3333, 0.3333, 0.4724], ["Si", 0.5, 0.6667, 0.4724], ["Si", 0.5, 0.1667, 0.4724], ["Si", 0.6667, 0.5, 0.4724], ["Si", 0.8333, 0.8333, 0.4724], ["Si", 0.6667, 1.0, 0.4724], ["Si", 0.8333, 0.3333, 0.4724], ["Si", 0.0, 0.6667, 0.4724], ["Si", 0.0, 0.1667, 0.4724], ["C", 0.1667, 0.6667, 0.4591], ["C", 0.3333, 0.0, 0.4591], ["C", 0.1667, 0.1667, 0.4591], ["C", 0.3333, 0.5, 0.4591], ["C", 0.5, 0.8333, 0.4591], ["C", 0.5, 0.3333, 0.4591], ["C", 0.6667, 0.6667, 0.4591], ["C", 0.8333, 0.0, 0.4591], ["C", 0.6667, 0.1667, 0.4591], ["C", 0.8333, 0.5, 0.4591], ["C", 0.0, 0.8333, 0.4591], ["C", 0.0, 0.3333, 0.4591], ["Si", 0.1667, 0.6667, 0.4192], ["Si", 0.3333, 0.0, 0.4192], ["Si", 0.1667, 0.1667, 0.4192], ["Si", 0.3333, 0.5, 0.4192], ["Si", 0.5, 0.8333, 0.4192], ["Si", 0.5, 0.3333, 0.4192], ["Si", 0.6667, 0.6667, 0.4192], ["Si", 0.8333, 0.0, 0.4192], ["Si", 0.6667, 0.1667, 0.4192], ["Si", 0.8333, 0.5, 0.4192], ["Si", 0.0, 0.8333, 0.4192], ["Si", 0.0, 0.3333, 0.4192], ["C", 1.0, 0.5, 0.406], ["C", 0.1667, 0.8333, 0.406], ["C", 0.0, 0.0, 0.406], ["C", 0.1667, 0.3333, 0.406], ["C", 0.3333, 0.6667, 0.406], ["C", 0.3333, 0.1667, 0.406], ["C", 0.5, 0.5, 0.406], ["C", 0.6667, 0.8333, 0.406], ["C", 0.5, 1.0, 0.406], ["C", 0.6667, 0.3333, 0.406], ["C", 0.8333, 0.6667, 0.406], ["C", 0.8333, 0.1667, 0.406], ["Si", 1.0, 0.5, 0.3661], ["Si", 0.1667, 0.8333, 0.3661], ["Si", 0.0, 0.0, 0.3661], ["Si", 0.1667, 0.3333, 0.3661], ["Si", 0.3333, 0.6667, 0.3661], ["Si", 0.3333, 0.1667, 0.3661], ["Si", 0.5, 0.5, 0.3661], ["Si", 0.6667, 0.8333, 0.3661], ["Si", 0.5, 1.0, 0.3661], ["Si", 0.6667, 0.3333, 0.3661], ["Si", 0.8333, 0.6667, 0.3661], ["Si", 0.8333, 0.1667, 0.3661], ["C", 0.1667, 0.6667, 0.3527], ["C", 0.3333, 0.0, 0.3527], ["C", 0.1667, 0.1667, 0.3527], ["C", 0.3333, 0.5, 0.3527], ["C", 0.5, 0.8333, 0.3527], ["C", 0.5, 0.3333, 0.3527], ["C", 0.6667, 0.6667, 0.3527], ["C", 0.8333, 0.0, 0.3527], ["C", 0.6667, 0.1667, 0.3527], ["C", 0.8333, 0.5, 0.3527], ["C", 0.0, 0.8333, 0.3527], ["C", 0.0, 0.3333, 0.3527], ["H", 0.1667, 0.6667, 0.3301], ["H", 0.3333, 0.0, 0.3301], ["H", 0.1667, 0.1667, 0.3301], ["H", 0.3333, 0.5, 0.3301], ["H", 0.5, 0.8333, 0.3301], ["H", 0.5, 0.3333, 0.3301], ["H", 0.6667, 0.6667, 0.3301], ["H", 0.8333, 0.0, 0.3301], ["H", 0.6667, 0.1667, 0.3301], ["H", 0.8333, 0.5, 0.3301], ["H", 0.0, 0.8333, 0.3301], ["H", 0.0, 0.3333, 0.3301], ["Si", 0.0053, 0.5055, 0.0011], ["Si", 0.1699, 0.8374, 0.999], ["Si", 0.0012, 0.0027, 0.9993], ["Si", 0.1716, 0.3336, 0.002], ["Si", 0.3298, 0.6654, 0.0003], ["Si", 0.3339, 0.1729, 0.0006], ["Si", 0.4996, 0.5019, 0.0005], ["Si", 0.6668, 0.8327, 0.9973], ["Si", 0.5097, 0.0062, 0.9981], ["Si", 0.6671, 0.3322, 0.0006], ["Si", 0.8369, 0.6705, 0.9996], ["Si", 0.8316, 0.1672, 0.9995], ["C", 0.1685, 0.6711, 0.0142], ["C", 0.3389, 0.0047, 0.011], ["C", 0.166, 0.1658, 0.0147], ["C", 0.3352, 0.5026, 0.014], ["C", 0.4998, 0.8339, 0.0115], ["C", 0.5019, 0.3361, 0.0138], ["C", 0.6686, 0.6683, 0.0127], ["C", 0.833, 0.0004, 0.0121], ["C", 0.6691, 0.1689, 0.014], ["C", 0.8358, 0.5014, 0.013], ["C", 0.0026, 0.8367, 0.0127], ["C", 0.002, 0.3349, 0.0121], ["Si", 0.167, 0.6678, 0.0535], ["Si", 0.3347, 0.0008, 0.0523], ["Si", 0.1662, 0.1659, 0.0538], ["Si", 0.3342, 0.5007, 0.0536], ["Si", 0.5001, 0.8336, 0.0523], ["Si", 0.5004, 0.3338, 0.0534], ["Si", 0.6672, 0.6673, 0.0527], ["Si", 0.833, 0.9996, 0.0525], ["Si", 0.6667, 0.1668, 0.0534], ["Si", 0.8338, 0.5003, 0.0531], ["Si", 0.0002, 0.8339, 0.0528], ["Si", 0.9998, 0.3333, 0.053], ["C", 0.1667, 0.5, 0.0664], ["C", 0.3333, 0.8333, 0.0664], ["C", 0.1667, 1.0, 0.0664], ["C", 0.3333, 0.3333, 0.0664], ["C", 0.5, 0.6667, 0.0664], ["C", 0.5, 0.1667, 0.0664], ["C", 0.6667, 0.5, 0.0664], ["C", 0.8333, 0.8333, 0.0664], ["C", 0.6667, 1.0, 0.0664], ["C", 0.8333, 0.3333, 0.0664], ["C", 0.0, 0.6667, 0.0664], ["C", 0.0, 0.1667, 0.0664], ["Si", 0.1667, 0.5, 0.1063], ["Si", 0.3333, 0.8333, 0.1063], ["Si", 0.1667, 1.0, 0.1063], ["Si", 0.3333, 0.3333, 0.1063], ["Si", 0.5, 0.6667, 0.1063], ["Si", 0.5, 0.1667, 0.1063], ["Si", 0.6667, 0.5, 0.1063], ["Si", 0.8333, 0.8333, 0.1063], ["Si", 0.6667, 1.0, 0.1063], ["Si", 0.8333, 0.3333, 0.1063], ["Si", 0.0, 0.6667, 0.1063], ["Si", 0.0, 0.1667, 0.1063], ["C", 0.1667, 0.6667, 0.1197], ["C", 0.3333, 0.0, 0.1197], ["C", 0.1667, 0.1667, 0.1197], ["C", 0.3333, 0.5, 0.1197], ["C", 0.5, 0.8333, 0.1197], ["C", 0.5, 0.3333, 0.1197], ["C", 0.6667, 0.6667, 0.1197], ["C", 0.8333, 0.0, 0.1197], ["C", 0.6667, 0.1667, 0.1197], ["C", 0.8333, 0.5, 0.1197], ["C", 0.0, 0.8333, 0.1197], ["C", 0.0, 0.3333, 0.1197], ["Si", 0.1667, 0.6667, 0.1595], ["Si", 0.3333, 0.0, 0.1595], ["Si", 0.1667, 0.1667, 0.1595], ["Si", 0.3333, 0.5, 0.1595], ["Si", 0.5, 0.8333, 0.1595], ["Si", 0.5, 0.3333, 0.1595], ["Si", 0.6667, 0.6667, 0.1595], ["Si", 0.8333, 0.0, 0.1595], ["Si", 0.6667, 0.1667, 0.1595], ["Si", 0.8333, 0.5, 0.1595], ["Si", 0.0, 0.8333, 0.1595], ["Si", 0.0, 0.3333, 0.1595], ["C", 1.0, 0.5, 0.1727], ["C", 0.1667, 0.8333, 0.1727], ["C", 0.0, 0.0, 0.1727], ["C", 0.1667, 0.3333, 0.1727], ["C", 0.3333, 0.6667, 0.1727], ["C", 0.3333, 0.1667, 0.1727], ["C", 0.5, 0.5, 0.1727], ["C", 0.6667, 0.8333, 0.1727], ["C", 0.5, 1.0, 0.1727], ["C", 0.6667, 0.3333, 0.1727], ["C", 0.8333, 0.6667, 0.1727], ["C", 0.8333, 0.1667, 0.1727], ["Si", 1.0, 0.5, 0.2127], ["Si", 0.1667, 0.8333, 0.2127], ["Si", 0.0, 0.0, 0.2127], ["Si", 0.1667, 0.3333, 0.2127], ["Si", 0.3333, 0.6667, 0.2127], ["Si", 0.3333, 0.1667, 0.2127], ["Si", 0.5, 0.5, 0.2127], ["Si", 0.6667, 0.8333, 0.2127], ["Si", 0.5, 1.0, 0.2127], ["Si", 0.6667, 0.3333, 0.2127], ["Si", 0.8333, 0.6667, 0.2127], ["Si", 0.8333, 0.1667, 0.2127], ["C", 0.1667, 0.6667, 0.226], ["C", 0.3333, 0.0, 0.226], ["C", 0.1667, 0.1667, 0.226], ["C", 0.3333, 0.5, 0.226], ["C", 0.5, 0.8333, 0.226], ["C", 0.5, 0.3333, 0.226], ["C", 0.6667, 0.6667, 0.226], ["C", 0.8333, 0.0, 0.226], ["C", 0.6667, 0.1667, 0.226], ["C", 0.8333, 0.5, 0.226], ["C", 0.0, 0.8333, 0.226], ["C", 0.0, 0.3333, 0.226], ["H", 0.1667, 0.6667, 0.2486], ["H", 0.3333, 0.0, 0.2486], ["H", 0.1667, 0.1667, 0.2486], ["H", 0.3333, 0.5, 0.2486], ["H", 0.5, 0.8333, 0.2486], ["H", 0.5, 0.3333, 0.2486], ["H", 0.6667, 0.6667, 0.2486], ["H", 0.8333, 0.0, 0.2486], ["H", 0.6667, 0.1667, 0.2486], ["H", 0.8333, 0.5, 0.2486], ["H", 0.0, 0.8333, 0.2486], ["H", 0.0, 0.3333, 0.2486], ["Ga", 0.0474, 0.6537, 0.6903], ["O", 0.1521, 0.8248, 0.6134], ["O", 0.6838, 0.1133, 0.9216], ["N", 0.3159, 0.7762, 0.8166], ["Ga", 0.1885, 0.164, 0.738], ["B", 0.2313, 0.2407, 0.9547], ["B", 0.2402, 0.4252, 0.7096], ["O", 0.9554, 0.6758, 0.6593], ["O", 0.3267, 0.5778, 0.7068], ["B", 0.0717, 0.1988, 0.6814], ["O", 0.0499, 0.0672, 0.7628], ["N", 0.1201, 0.4146, 0.8377], ["N", 0.4817, 0.1083, 0.6577], ["O", 0.7464, 0.774, 0.7067], ["O", 0.0691, 0.907, 0.8588], ["Ga", 0.5954, 0.7426, 0.8744], ["O", 0.5309, 0.6945, 0.6579], ["B", 0.2281, 0.5207, 0.9023], ["Ga", 0.8861, 0.9526, 0.6974], ["B", 0.5546, 0.9932, 0.8579], ["O", 0.1498, 0.5196, 0.9255], ["O", 0.7987, 0.5886, 0.7723], ["O", 0.5539, 0.5232, 0.7583], ["O", 0.3357, 0.2575, 0.8424], ["O", 0.1646, 0.83, 0.9647], ["N", 0.32, 0.6311, 0.7581], ["O", 0.632, 0.6011, 0.8048], ["O", 0.0089, 0.0117, 0.9649], ["O", 0.6839, 0.3574, 0.6136], ["B", 0.6376, 0.7747, 0.937], ["N", 0.461, 0.5942, 0.8423], ["O", 0.5159, 0.5126, 0.6127], ["O", 0.6475, 0.8293, 0.6142], ["O", 0.7469, 0.2371, 0.7049], ["Ga", 0.0195, 0.8418, 0.8943], ["O", 0.1064, 0.1984, 0.6511], ["O", 0.5235, 0.3056, 0.7071], ["O", 0.5078, 0.9539, 0.7846], ["O", 0.033, 0.5268, 0.9655], ["Ga", 0.3666, 0.4826, 0.7657], ["B", 0.5709, 0.8119, 0.6386], ["N", 0.0162, 0.5849, 0.7837], ["N", 0.7245, 0.7585, 0.8463], ["N", 0.9388, 0.2627, 0.785], ["N", 0.1008, 0.0904, 0.7006], ["Ga", 0.4164, 0.7726, 0.6791], ["O", 0.5454, 0.129, 0.7342], ["N", 0.1613, 0.1762, 0.9282], ["O", 0.6373, 0.1115, 0.8733], ["O", 0.2489, 0.8615, 0.7539], ["Ga", 0.0013, 0.8426, 0.6356], ["O", 0.8599, 0.8756, 0.6569], ["Ga", 0.9064, 0.065, 0.6387], ["O", 0.4287, 0.8147, 0.7193], ["B", 0.5099, 0.0166, 0.6401], ["O", 0.1882, 0.328, 0.9676], ["O", 0.6611, 0.3331, 0.9657], ["N", 0.6619, 0.8279, 0.962], ["O", 0.879, 0.2181, 0.8869], ["O", 0.7559, 0.1073, 0.7467], ["B", 0.9234, 0.6557, 0.7908], ["O", 0.2558, 0.3527, 0.7928], ["Ga", 0.3458, 0.1522, 0.646], ["Ga", 0.6076, 0.2501, 0.6799], ["O", 0.2972, 0.6343, 0.9659], ["Ga", 0.0054, 0.6904, 0.9464], ["B", 0.504, 0.4557, 0.6389], ["B", 0.4457, 0.9123, 0.8109], ["O", 0.7756, 0.3158, 0.7552], ["B", 0.1647, 0.0067, 0.6897], ["O", 0.1692, 0.9834, 0.6614], ["O", 0.2618, 0.3659, 0.7332], ["O", 0.3236, 0.6726, 0.6131], ["B", 0.8307, 0.2219, 0.7654], ["Ga", 0.6962, 0.6925, 0.6717], ["N", 0.8359, 0.6602, 0.963], ["Ga", 0.2275, 0.704, 0.7823], ["Ga", 0.8165, 0.5089, 0.6359], ["O", 0.2694, 0.6279, 0.8838], ["O", 0.0355, 0.7374, 0.7255], ["O", 0.9571, 0.7662, 0.8073], ["Ga", 0.1663, 0.1059, 0.8503], ["O", 0.5479, 0.03, 0.964], ["O", 0.9996, 0.5201, 0.6151], ["N", 0.9619, 0.4813, 0.7102], ["B", 0.7047, 0.1957, 0.7338], ["B", 0.1672, 0.8538, 0.7309], ["O", 0.9102, 0.1216, 0.6795], ["O", 0.6138, 0.7181, 0.9119], ["Ga", 0.6634, 0.4975, 0.9559], ["B", 0.738, 0.149, 0.8947], ["B", 0.8516, 0.3726, 0.6943], ["O", 0.3625, 0.1799, 0.7465], ["O", 0.9559, 0.9301, 0.9175], ["B", 0.6569, 0.5715, 0.7783], ["O", 0.2268, 0.9546, 0.7091], ["B", 0.4729, 0.2146, 0.7293], ["B", 0.172, 0.257, 0.9035], ["O", 0.1979, 0.3503, 0.6126], ["O", 0.9911, 0.9867, 0.612], ["Ga", 0.0515, 0.1738, 0.7924], ["O", 0.0145, 0.6883, 0.9085], ["O", 0.8114, 0.1641, 0.965], ["N", 0.3674, 0.3423, 0.6496], ["N", 0.9996, 0.082, 0.8282], ["B", 0.0378, 0.0355, 0.9363], ["O", 0.4947, 0.016, 0.6115], ["O", 0.2952, 0.1322, 0.6098], ["O", 0.508, 0.8528, 0.867], ["Ga", 0.9914, 0.2331, 0.8564], ["B", 0.357, 0.6717, 0.7301], ["Ga", 0.922, 0.5143, 0.7474], ["O", 0.52, 0.0138, 0.8314], ["B", 0.6816, 0.1033, 0.9502], ["Ga", 0.3056, 0.4052, 0.832], ["O", 0.2192, 0.7033, 0.6689], ["B", 0.1675, 0.5574, 0.9524], ["O", 0.3174, 0.1929, 0.9665], ["O", 0.8391, 0.1521, 0.615], ["Ga", 0.9094, 0.8727, 0.8321], ["Ga", 0.4513, 0.9464, 0.7497], ["Ga", 0.3351, 0.6798, 0.848], ["N", 0.5379, 0.9104, 0.6524], ["Ga", 0.1725, 0.6746, 0.6305], ["B", 0.2304, 0.3054, 0.6369], ["O", 0.802, 0.3822, 0.6674], ["O", 0.1425, 0.3469, 0.6899], ["O", 0.5007, 0.4965, 0.9655], ["O", 0.8479, 0.6771, 0.6127], ["O", 0.6366, 0.5116, 0.6552], ["O", 0.1006, 0.1779, 0.8799], ["B", 0.6067, 0.6502, 0.8298], ["O", 0.2528, 0.4049, 0.8998], ["Ga", 0.0224, 0.4281, 0.8064]]}, "structure_after_r2scan": {"lattice_angstrom": [[9.228, 5.328, 0.0], [-9.228, 5.328, 0.0], [0.0, 0.0, 47.35]], "sites_fractional": [["Si", 0.9976, 0.4997, 0.5793], ["Si", 0.1654, 0.8329, 0.5779], ["Si", 0.9982, 0.9977, 0.5773], ["Si", 0.1713, 0.3352, 0.5786], ["Si", 0.332, 0.6665, 0.5786], ["Si", 0.3274, 0.1603, 0.5774], ["Si", 0.5006, 0.4986, 0.5787], ["Si", 0.6613, 0.8309, 0.5793], ["Si", 0.4992, 0.0018, 0.5781], ["Si", 0.6678, 0.3344, 0.5797], ["Si", 0.8338, 0.6672, 0.5781], ["Si", 0.8333, 0.1624, 0.5807], ["C", 0.1646, 0.6651, 0.5656], ["C", 0.3319, 0.9967, 0.5645], ["C", 0.1635, 0.1665, 0.5647], ["C", 0.3356, 0.5017, 0.5655], ["C", 0.4984, 0.8334, 0.5657], ["C", 0.4983, 0.3303, 0.5662], ["C", 0.6663, 0.6669, 0.566], ["C", 0.8299, 0.9965, 0.5659], ["C", 0.6691, 0.1676, 0.5665], ["C", 0.8331, 0.5001, 0.5654], ["C", 0.0003, 0.8331, 0.5649], ["C", 0.0003, 0.3329, 0.5674], ["Si", 0.1661, 0.6663, 0.5256], ["Si", 0.3329, 0.999, 0.5252], ["Si", 0.1658, 0.1669, 0.5253], ["Si", 0.3339, 0.5004, 0.5256], ["Si", 0.4998, 0.8333, 0.5257], ["Si", 0.4998, 0.3327, 0.5259], ["Si", 0.6666, 0.6669, 0.5258], ["Si", 0.8322, 0.9993, 0.5258], ["Si", 0.6675, 0.1671, 0.5262], ["Si", 0.8333, 0.4998, 0.5256], ["Si", 0.0002, 0.8332, 0.5252], ["Si", 0.9997, 0.3331, 0.5263], ["C", 0.1667, 0.5, 0.5124], ["C", 0.3333, 0.8333, 0.5124], ["C", 0.1667, 1.0, 0.5124], ["C", 0.3333, 0.3333, 0.5124], ["C", 0.5, 0.6667, 0.5124], ["C", 0.5, 0.1667, 0.5124], ["C", 0.6667, 0.5, 0.5124], ["C", 0.8333, 0.8333, 0.5124], ["C", 0.6667, 1.0, 0.5124], ["C", 0.8333, 0.3333, 0.5124], ["C", 0.0, 0.6667, 0.5124], ["C", 0.0, 0.1667, 0.5124], ["Si", 0.1667, 0.5, 0.4724], ["Si", 0.3333, 0.8333, 0.4724], ["Si", 0.1667, 1.0, 0.4724], ["Si", 0.3333, 0.3333, 0.4724], ["Si", 0.5, 0.6667, 0.4724], ["Si", 0.5, 0.1667, 0.4724], ["Si", 0.6667, 0.5, 0.4724], ["Si", 0.8333, 0.8333, 0.4724], ["Si", 0.6667, 1.0, 0.4724], ["Si", 0.8333, 0.3333, 0.4724], ["Si", 0.0, 0.6667, 0.4724], ["Si", 0.0, 0.1667, 0.4724], ["C", 0.1667, 0.6667, 0.4591], ["C", 0.3333, 0.0, 0.4591], ["C", 0.1667, 0.1667, 0.4591], ["C", 0.3333, 0.5, 0.4591], ["C", 0.5, 0.8333, 0.4591], ["C", 0.5, 0.3333, 0.4591], ["C", 0.6667, 0.6667, 0.4591], ["C", 0.8333, 0.0, 0.4591], ["C", 0.6667, 0.1667, 0.4591], ["C", 0.8333, 0.5, 0.4591], ["C", 0.0, 0.8333, 0.4591], ["C", 0.0, 0.3333, 0.4591], ["Si", 0.1667, 0.6667, 0.4192], ["Si", 0.3333, 0.0, 0.4192], ["Si", 0.1667, 0.1667, 0.4192], ["Si", 0.3333, 0.5, 0.4192], ["Si", 0.5, 0.8333, 0.4192], ["Si", 0.5, 0.3333, 0.4192], ["Si", 0.6667, 0.6667, 0.4192], ["Si", 0.8333, 0.0, 0.4192], ["Si", 0.6667, 0.1667, 0.4192], ["Si", 0.8333, 0.5, 0.4192], ["Si", 0.0, 0.8333, 0.4192], ["Si", 0.0, 0.3333, 0.4192], ["C", 1.0, 0.5, 0.406], ["C", 0.1667, 0.8333, 0.406], ["C", 0.0, 0.0, 0.406], ["C", 0.1667, 0.3333, 0.406], ["C", 0.3333, 0.6667, 0.406], ["C", 0.3333, 0.1667, 0.406], ["C", 0.5, 0.5, 0.406], ["C", 0.6667, 0.8333, 0.406], ["C", 0.5, 1.0, 0.406], ["C", 0.6667, 0.3333, 0.406], ["C", 0.8333, 0.6667, 0.406], ["C", 0.8333, 0.1667, 0.406], ["Si", 1.0, 0.5, 0.3661], ["Si", 0.1667, 0.8333, 0.3661], ["Si", 0.0, 0.0, 0.3661], ["Si", 0.1667, 0.3333, 0.3661], ["Si", 0.3333, 0.6667, 0.3661], ["Si", 0.3333, 0.1667, 0.3661], ["Si", 0.5, 0.5, 0.3661], ["Si", 0.6667, 0.8333, 0.3661], ["Si", 0.5, 1.0, 0.3661], ["Si", 0.6667, 0.3333, 0.3661], ["Si", 0.8333, 0.6667, 0.3661], ["Si", 0.8333, 0.1667, 0.3661], ["C", 0.1667, 0.6667, 0.3527], ["C", 0.3333, 0.0, 0.3527], ["C", 0.1667, 0.1667, 0.3527], ["C", 0.3333, 0.5, 0.3527], ["C", 0.5, 0.8333, 0.3527], ["C", 0.5, 0.3333, 0.3527], ["C", 0.6667, 0.6667, 0.3527], ["C", 0.8333, 0.0, 0.3527], ["C", 0.6667, 0.1667, 0.3527], ["C", 0.8333, 0.5, 0.3527], ["C", 0.0, 0.8333, 0.3527], ["C", 0.0, 0.3333, 0.3527], ["H", 0.1667, 0.6667, 0.3301], ["H", 0.3333, 0.0, 0.3301], ["H", 0.1667, 0.1667, 0.3301], ["H", 0.3333, 0.5, 0.3301], ["H", 0.5, 0.8333, 0.3301], ["H", 0.5, 0.3333, 0.3301], ["H", 0.6667, 0.6667, 0.3301], ["H", 0.8333, 0.0, 0.3301], ["H", 0.6667, 0.1667, 0.3301], ["H", 0.8333, 0.5, 0.3301], ["H", 0.0, 0.8333, 0.3301], ["H", 0.0, 0.3333, 0.3301], ["Si", 0.0044, 0.5035, 0.0011], ["Si", 0.1681, 0.8356, 0.9992], ["Si", 0.0, 0.0011, 0.9995], ["Si", 0.1703, 0.3323, 0.002], ["Si", 0.3286, 0.6638, 0.0004], ["Si", 0.333, 0.1718, 0.0007], ["Si", 0.4987, 0.5006, 0.0004], ["Si", 0.6652, 0.8313, 0.9976], ["Si", 0.5069, 0.0041, 0.9987], ["Si", 0.6658, 0.3308, 0.0006], ["Si", 0.8346, 0.6682, 0.9997], ["Si", 0.8297, 0.1652, 0.9996], ["C", 0.1674, 0.6697, 0.0142], ["C", 0.337, 0.0034, 0.0111], ["C", 0.1648, 0.1646, 0.0147], ["C", 0.3341, 0.5013, 0.014], ["C", 0.4983, 0.8324, 0.0117], ["C", 0.5007, 0.3347, 0.0139], ["C", 0.6672, 0.6673, 0.0129], ["C", 0.8322, 0.9994, 0.0121], ["C", 0.6677, 0.1676, 0.0141], ["C", 0.8352, 0.4998, 0.0131], ["C", 0.0012, 0.8353, 0.0127], ["C", 0.0006, 0.333, 0.012], ["Si", 0.1668, 0.6676, 0.0535], ["Si", 0.3342, 0.0005, 0.0523], ["Si", 0.166, 0.1657, 0.0537], ["Si", 0.3341, 0.5005, 0.0535], ["Si", 0.4996, 0.833, 0.0523], ["Si", 0.5001, 0.3335, 0.0533], ["Si", 0.6669, 0.6671, 0.0528], ["Si", 0.8328, 0.9994, 0.0524], ["Si", 0.6666, 0.1667, 0.0534], ["Si", 0.8338, 0.4999, 0.053], ["Si", 0.9999, 0.8335, 0.0528], ["Si", 0.9995, 0.3328, 0.0529], ["C", 0.1667, 0.5, 0.0664], ["C", 0.3333, 0.8333, 0.0664], ["C", 0.1667, 1.0, 0.0664], ["C", 0.3333, 0.3333, 0.0664], ["C", 0.5, 0.6667, 0.0664], ["C", 0.5, 0.1667, 0.0664], ["C", 0.6667, 0.5, 0.0664], ["C", 0.8333, 0.8333, 0.0664], ["C", 0.6667, 1.0, 0.0664], ["C", 0.8333, 0.3333, 0.0664], ["C", 0.0, 0.6667, 0.0664], ["C", 0.0, 0.1667, 0.0664], ["Si", 0.1667, 0.5, 0.1063], ["Si", 0.3333, 0.8333, 0.1063], ["Si", 0.1667, 1.0, 0.1063], ["Si", 0.3333, 0.3333, 0.1063], ["Si", 0.5, 0.6667, 0.1063], ["Si", 0.5, 0.1667, 0.1063], ["Si", 0.6667, 0.5, 0.1063], ["Si", 0.8333, 0.8333, 0.1063], ["Si", 0.6667, 1.0, 0.1063], ["Si", 0.8333, 0.3333, 0.1063], ["Si", 0.0, 0.6667, 0.1063], ["Si", 0.0, 0.1667, 0.1063], ["C", 0.1667, 0.6667, 0.1197], ["C", 0.3333, 0.0, 0.1197], ["C", 0.1667, 0.1667, 0.1197], ["C", 0.3333, 0.5, 0.1197], ["C", 0.5, 0.8333, 0.1197], ["C", 0.5, 0.3333, 0.1197], ["C", 0.6667, 0.6667, 0.1197], ["C", 0.8333, 0.0, 0.1197], ["C", 0.6667, 0.1667, 0.1197], ["C", 0.8333, 0.5, 0.1197], ["C", 0.0, 0.8333, 0.1197], ["C", 0.0, 0.3333, 0.1197], ["Si", 0.1667, 0.6667, 0.1595], ["Si", 0.3333, 0.0, 0.1595], ["Si", 0.1667, 0.1667, 0.1595], ["Si", 0.3333, 0.5, 0.1595], ["Si", 0.5, 0.8333, 0.1595], ["Si", 0.5, 0.3333, 0.1595], ["Si", 0.6667, 0.6667, 0.1595], ["Si", 0.8333, 0.0, 0.1595], ["Si", 0.6667, 0.1667, 0.1595], ["Si", 0.8333, 0.5, 0.1595], ["Si", 0.0, 0.8333, 0.1595], ["Si", 0.0, 0.3333, 0.1595], ["C", 1.0, 0.5, 0.1727], ["C", 0.1667, 0.8333, 0.1727], ["C", 0.0, 0.0, 0.1727], ["C", 0.1667, 0.3333, 0.1727], ["C", 0.3333, 0.6667, 0.1727], ["C", 0.3333, 0.1667, 0.1727], ["C", 0.5, 0.5, 0.1727], ["C", 0.6667, 0.8333, 0.1727], ["C", 0.5, 1.0, 0.1727], ["C", 0.6667, 0.3333, 0.1727], ["C", 0.8333, 0.6667, 0.1727], ["C", 0.8333, 0.1667, 0.1727], ["Si", 1.0, 0.5, 0.2127], ["Si", 0.1667, 0.8333, 0.2127], ["Si", 0.0, 0.0, 0.2127], ["Si", 0.1667, 0.3333, 0.2127], ["Si", 0.3333, 0.6667, 0.2127], ["Si", 0.3333, 0.1667, 0.2127], ["Si", 0.5, 0.5, 0.2127], ["Si", 0.6667, 0.8333, 0.2127], ["Si", 0.5, 1.0, 0.2127], ["Si", 0.6667, 0.3333, 0.2127], ["Si", 0.8333, 0.6667, 0.2127], ["Si", 0.8333, 0.1667, 0.2127], ["C", 0.1667, 0.6667, 0.226], ["C", 0.3333, 0.0, 0.226], ["C", 0.1667, 0.1667, 0.226], ["C", 0.3333, 0.5, 0.226], ["C", 0.5, 0.8333, 0.226], ["C", 0.5, 0.3333, 0.226], ["C", 0.6667, 0.6667, 0.226], ["C", 0.8333, 0.0, 0.226], ["C", 0.6667, 0.1667, 0.226], ["C", 0.8333, 0.5, 0.226], ["C", 0.0, 0.8333, 0.226], ["C", 0.0, 0.3333, 0.226], ["H", 0.1667, 0.6667, 0.2486], ["H", 0.3333, 0.0, 0.2486], ["H", 0.1667, 0.1667, 0.2486], ["H", 0.3333, 0.5, 0.2486], ["H", 0.5, 0.8333, 0.2486], ["H", 0.5, 0.3333, 0.2486], ["H", 0.6667, 0.6667, 0.2486], ["H", 0.8333, 0.0, 0.2486], ["H", 0.6667, 0.1667, 0.2486], ["H", 0.8333, 0.5, 0.2486], ["H", 0.0, 0.8333, 0.2486], ["H", 0.0, 0.3333, 0.2486], ["Ga", 0.0408, 0.6362, 0.69], ["O", 0.1505, 0.8195, 0.6137], ["O", 0.6731, 0.0993, 0.9219], ["N", 0.3156, 0.7642, 0.8162], ["Ga", 0.1827, 0.1485, 0.7374], ["B", 0.2297, 0.2392, 0.9547], ["B", 0.2377, 0.4119, 0.7096], ["O", 0.952, 0.6674, 0.6597], ["O", 0.3254, 0.564, 0.707], ["B", 0.0676, 0.1877, 0.681], ["O", 0.0526, 0.0472, 0.7633], ["N", 0.1021, 0.3843, 0.8383], ["N", 0.4745, 0.0991, 0.6586], ["O", 0.7363, 0.7664, 0.7063], ["O", 0.0668, 0.8881, 0.859], ["Ga", 0.5939, 0.7289, 0.875], ["O", 0.5263, 0.6868, 0.6574], ["B", 0.2234, 0.5104, 0.9015], ["Ga", 0.8774, 0.9438, 0.6968], ["B", 0.5522, 0.9851, 0.8572], ["O", 0.1527, 0.5114, 0.9256], ["O", 0.7879, 0.5607, 0.7736], ["O", 0.5456, 0.5073, 0.7606], ["O", 0.3274, 0.2411, 0.8416], ["O", 0.1618, 0.8273, 0.9649], ["N", 0.3143, 0.6168, 0.7582], ["O", 0.6246, 0.5606, 0.8081], ["O", 0.0079, 0.0098, 0.965], ["O", 0.6814, 0.3518, 0.6138], ["B", 0.6333, 0.7709, 0.9376], ["N", 0.4549, 0.5764, 0.8433], ["O", 0.5139, 0.5076, 0.613], ["O", 0.6466, 0.8266, 0.6145], ["O", 0.7413, 0.2218, 0.7034], ["Ga", 0.0181, 0.8282, 0.8948], ["O", 0.1039, 0.1884, 0.6509], ["O", 0.5277, 0.3006, 0.7075], ["O", 0.5003, 0.9469, 0.7839], ["O", 0.0327, 0.5231, 0.9652], ["Ga", 0.3576, 0.4662, 0.7662], ["B", 0.5657, 0.8053, 0.6384], ["N", 0.0097, 0.5611, 0.7837], ["N", 0.7196, 0.7321, 0.8475], ["N", 0.929, 0.236, 0.7842], ["N", 0.0926, 0.0772, 0.7004], ["Ga", 0.4099, 0.7608, 0.6789], ["O", 0.5408, 0.1133, 0.7328], ["N", 0.1594, 0.1725, 0.9283], ["O", 0.6248, 0.1015, 0.8738], ["O", 0.2362, 0.8444, 0.7544], ["Ga", 0.9981, 0.835, 0.6354], ["O", 0.856, 0.8664, 0.6571], ["Ga", 0.9039, 0.0587, 0.638], ["O", 0.4172, 0.8001, 0.7193], ["B", 0.5049, 0.0101, 0.6405], ["O", 0.187, 0.3268, 0.9676], ["O", 0.6595, 0.3308, 0.9658], ["N", 0.6596, 0.8281, 0.9622], ["O", 0.8627, 0.1726, 0.8869], ["O", 0.7507, 0.0874, 0.7445], ["B", 0.9142, 0.6276, 0.7914], ["O", 0.243, 0.3393, 0.7934], ["Ga", 0.3404, 0.1443, 0.6461], ["Ga", 0.6066, 0.2487, 0.6786], ["O", 0.296, 0.6323, 0.9661], ["Ga", 0.002, 0.6844, 0.9474], ["B", 0.5003, 0.4489, 0.6391], ["B", 0.4414, 0.9025, 0.8103], ["O", 0.773, 0.2965, 0.7538], ["B", 0.1529, 0.9901, 0.6896], ["O", 0.1644, 0.9728, 0.6614], ["O", 0.2569, 0.3511, 0.7334], ["O", 0.3237, 0.6697, 0.6132], ["B", 0.8256, 0.2002, 0.7637], ["Ga", 0.6908, 0.6842, 0.6712], ["N", 0.8326, 0.657, 0.9632], ["Ga", 0.2203, 0.6882, 0.7825], ["Ga", 0.8174, 0.5032, 0.6352], ["O", 0.2659, 0.6198, 0.8831], ["O", 0.0211, 0.7103, 0.7268], ["O", 0.9499, 0.7367, 0.8084], ["Ga", 0.1608, 0.0861, 0.8498], ["O", 0.5428, 0.0249, 0.9646], ["O", 0.9978, 0.515, 0.6151], ["N", 0.9603, 0.4628, 0.7096], ["B", 0.7002, 0.1776, 0.7321], ["B", 0.1507, 0.8309, 0.7316], ["O", 0.9057, 0.1133, 0.6788], ["O", 0.609, 0.7102, 0.9127], ["Ga", 0.6615, 0.4943, 0.9553], ["B", 0.725, 0.1263, 0.8951], ["B", 0.8496, 0.3567, 0.6933], ["O", 0.3567, 0.1608, 0.7446], ["O", 0.9614, 0.9205, 0.9182], ["B", 0.6475, 0.5438, 0.7805], ["O", 0.2041, 0.9282, 0.7091], ["B", 0.4709, 0.2011, 0.7281], ["B", 0.1676, 0.2448, 0.9028], ["O", 0.1927, 0.3461, 0.6131], ["O", 0.987, 0.9797, 0.6121], ["Ga", 0.0432, 0.1495, 0.7926], ["O", 0.009, 0.6742, 0.9095], ["O", 0.8061, 0.1591, 0.9651], ["N", 0.3635, 0.3355, 0.6497], ["N", 0.9898, 0.0553, 0.8283], ["B", 0.0399, 0.0299, 0.9366], ["O", 0.4924, 0.0133, 0.612], ["O", 0.2906, 0.128, 0.61], ["O", 0.514, 0.8454, 0.8657], ["Ga", 0.9784, 0.2015, 0.8563], ["B", 0.3513, 0.6571, 0.7302], ["Ga", 0.9195, 0.4965, 0.7468], ["O", 0.5149, 0.0048, 0.8309], ["B", 0.6753, 0.0946, 0.9508], ["Ga", 0.2923, 0.3879, 0.8331], ["O", 0.2134, 0.6891, 0.6688], ["B", 0.1679, 0.5536, 0.9523], ["O", 0.3165, 0.1926, 0.9666], ["O", 0.8368, 0.1481, 0.6152], ["Ga", 0.9036, 0.8463, 0.8326], ["Ga", 0.4382, 0.9328, 0.7491], ["Ga", 0.3403, 0.6751, 0.8481], ["N", 0.5315, 0.9024, 0.6526], ["Ga", 0.171, 0.6686, 0.6302], ["B", 0.227, 0.2984, 0.6368], ["O", 0.8017, 0.3741, 0.6667], ["O", 0.1389, 0.3349, 0.69], ["O", 0.5006, 0.4959, 0.9656], ["O", 0.8462, 0.6716, 0.613], ["O", 0.6323, 0.5025, 0.6556], ["O", 0.0977, 0.1585, 0.8797], ["B", 0.6001, 0.6223, 0.8314], ["O", 0.2428, 0.3921, 0.8974], ["Ga", 0.014, 0.4009, 0.806]]}, "definitions": "The barrier for holes is the channel's valence edge less the insulator's, and that for electrons is the insulator's conduction edge less the channel's. By our own rule, the glass's valence edge passes over one filled level for every 20 anions, which in oxides usually puts it 0.2 to 0.7 eV under the highest, and with nitrogen can put it further. Its conduction edge passes over up to as many empty levels that are spread over fewer than ten atoms.", "run_times": ["r²SCAN and HSE06 on the channel's crystal (8 atoms): 8 s on 16 vCPUs (Intel Xeon).", "melt, quench and vibrations of the glass with PET-MAD, 6 runs (132 atoms): 2,709 to 4,520 s each on 4 vCPUs (AMD EPYC).", "r²SCAN relaxation of the glass in the DFT code, 6 runs (132 atoms): 322 to 1,411 s each on 16 vCPUs (Intel Xeon).", "levels of the glass in the DFT code, once with HSE06 and twice with dielectric-dependent PBE0, 6 runs (132 atoms): 458 to 920 s each on 16 vCPUs (Intel Xeon).", "melt and quench of the insulator on the channel with PET-MAD, 10 runs (302 atoms): 1,261 to 3,010 s each on 16 vCPUs (AMD EPYC, Intel Xeon).", "r²SCAN relaxation of the stack in the DFT code, 10 runs (398 atoms): 265 to 809 s each on 16 vCPUs (Intel Xeon)."]}